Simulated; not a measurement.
{"material": "amorphous SiO₂/largely crystalline HfO₂ with an oxide layer of 50% Ge and 50% Tl", "family": "dipole layers between amorphous silica and largely crystalline hafnia", "design": {"dopant": "Tl", "codopant": "Ge", "share": 50}, "added_cations_1e14_per_cm2": {"Ge": 3.63, "Tl": 3.63}, "method": "Learned potentials made this structure. NEP89 quenched the two films, and PET-MAD relaxed them, and then, with every mass set to 25 u, melted the middle of the stack at 5000 K, held it at 3200 K for 4.5 ps, cooled it to 1400 K in 9 ps and then to 100 K, and relaxed it. r²SCAN at 500 eV (PAW, Γ point, dipole correction) then relaxed it for up to 12 steps, towards 0.12 eV/Å. Atoms tagged 0 stayed where the potentials put them, and those tagged 2 moved as one body. The undoped stacks' and crystalline oxides' values were calculated beforehand in the DFT code, with the same PAW files. A threshold shift is the vacuum step of a blank, which is the same stack with a layer of HfO₂, less this stack's.", "check_against_measurements": "This method missed its check: for six elements, differences between mean shifts were 0.32 V off, where 0.25 was allowed and predicting no change gives 0.44. That supports a large change's direction, and not its size. The other quantities are unchecked. No measured shift was compared for Ge. No measured shift was compared for Tl.", "limits": "There is no silicon channel, gate metal or fixed charge, and the layer was put at the interface by hand. The potentials have no explicit long-range electrostatics. PET-MAD's energies favour large dipoles more than r²SCAN's do, so it probably exaggerates differences between layers. The slab's free faces can set its gap. The melt's height is fixed by an assumed volume for each oxide, which the added thickness mostly repeats.", "note": "This is one small glass. Its step scatters from glass to glass by 0.6 to 1.2 V, depending on the layer, so only the mean of many is a prediction. A state's shares are as the DFT code divides it among the atoms, and another division would give other shares.", "zero_of_the_shifts": "The blank only adds HfO₂ to HfO₂, which should shift nothing, yet its vacuum step lies 0.26 ± 0.05 V from that of the stack with no layer, for an unknown cause. So the zero of these shifts is unsure by about that much, and those from the blank were mostly more negative than the measured ones.", "threshold_shift_of_all_cells_V": {"mean": -0.809, "standard_error": 0.084, "cells": 128, "mean_from_the_stack_with_no_layer": -0.544}, "r2SCAN": {"vacuum_step_hafnia_less_silica_eV": -0.444, "slab_gap_eV": 3.287, "highest_filled_state_shares": {"O": 0.61, "Si": 0.0, "Hf": 0.06, "Ge": 0.0, "Tl": 0.33}, "lowest_empty_state_shares": {"O": 0.38, "Si": 0.0, "Hf": 0.38, "Ge": 0.03, "Tl": 0.2}, "threshold_shift_V": -1.216, "largest_force_left_eV_per_angstrom": 0.625, "dopants": {"Ge": {"effective_coordination_number": 3.93, "oxygen_bond_angstrom": 1.756, "share_of_its_oxygens_on_Si": 0.19, "share_of_its_oxygens_on_Hf": 0.88}, "Tl": {"effective_coordination_number": 5.0, "oxygen_bond_angstrom": 2.723, "share_of_its_oxygens_on_Si": 0.17, "share_of_its_oxygens_on_Hf": 0.83}}, "Si_O_Si_bridges": 45, "oxygens_on_one_Si": 6, "O_O_bonds": 0}, "structure_from_the_learned_potentials": {"cell_angstrom": [10.5, 10.5, 29.0], "elements": "O O O O O O Si O O O O Si O Si O O O O O O Si Si O O O Si O O Si Si O O Si O O O Si Si O O O Si O Si O Si O O O O O Si Si Si O O Si Si O Si O Si O Si O O O Si O O O Si O Hf Hf O O Hf O Hf Hf O O Hf O O Hf O O O O O Hf Hf Hf O O O O O O Hf O Hf O O O Hf O Hf O Hf Hf Hf O O Hf O O O O O O Hf O O O O O O O O Hf O O O Hf Hf O O Hf Hf O O Ge Ge O O O O O Tl O O Tl O Tl O Ge O Ge Tl", "tags": "011100101001001010101011100101000010110010110100011001110010010011011101122211221122222221111111222122221222111221111121211112221121122121222111111111111111111111", "positions_angstrom": [[5.513, 0.102, 5.509], [9.813, 0.554, 9.789], [10.109, 6.582, 12.227], [6.181, 7.071, 10.426], [1.048, 9.253, 6.273], [4.401, 6.578, 8.397], [4.301, 3.582, 9.636], [0.268, 1.223, 5.468], [6.248, 2.025, 12.629], [9.171, 1.807, 7.454], [7.974, 6.078, 5.34], [3.303, 2.308, 11.912], [6.774, 4.021, 6.318], [9.333, 6.546, 8.082], [8.308, 0.91, 11.822], [2.059, 8.61, 8.586], [1.713, 9.125, 13.478], [5.366, 3.629, 8.4], [9.334, 9.006, 11.416], [2.837, 3.448, 8.96], [5.11, 7.668, 9.353], [8.251, 4.642, 6.118], [4.142, 4.862, 10.659], [7.684, 7.24, 12.606], [3.709, 3.541, 12.884], [6.03, 10.327, 8.523], [4.247, 4.987, 6.355], [6.421, 0.439, 10.012], [10.263, 1.562, 8.606], [2.401, 8.577, 10.131], [8.074, 7.434, 7.527], [4.642, 2.486, 6.101], [9.298, 1.867, 5.834], [9.106, 3.44, 5.396], [0.304, 0.548, 12.353], [2.879, 0.58, 6.008], [6.718, 0.791, 11.604], [0.283, 6.374, 10.758], [4.71, 0.629, 7.982], [7.489, 8.835, 5.413], [3.004, 0.954, 12.746], [4.408, 0.924, 6.392], [1.489, 7.419, 10.73], [1.794, 10.376, 12.451], [7.22, 0.104, 7.47], [4.091, 5.026, 12.317], [5.75, 8.758, 8.286], [9.016, 5.047, 7.508], [2.831, 7.26, 6.452], [1.858, 2.666, 11.24], [2.07, 9.931, 10.91], [1.318, 0.357, 6.388], [1.547, 7.996, 7.179], [1.504, 3.549, 9.927], [1.012, 4.962, 10.528], [9.567, 6.56, 9.68], [7.268, 7.373, 6.093], [4.265, 6.544, 6.775], [6.089, 10.012, 12.329], [5.257, 3.793, 6.787], [1.049, 0.831, 7.925], [6.221, 6.861, 12.04], [5.643, 7.14, 6.133], [7.098, 10.354, 5.858], [4.398, 2.289, 10.67], [3.991, 8.356, 10.29], [0.276, 7.023, 7.461], [9.613, 0.11, 11.327], [5.72, 5.378, 12.542], [0.2, 2.987, 9.192], [8.124, 0.929, 5.196], [9.199, 7.904, 12.633], [2.385, 4.473, 20.157], [0.46, 1.796, 23.373], [0.461, 7.051, 23.372], [5.713, 2.949, 23.795], [3.782, 1.759, 16.874], [8.831, 2.334, 16.694], [9.214, 8.2, 23.796], [9.211, 9.636, 22.268], [0.435, 0.399, 19.447], [5.764, 9.594, 20.108], [2.205, 8.198, 23.798], [7.46, 7.052, 23.377], [7.46, 0.546, 21.787], [3.96, 0.546, 21.785], [2.21, 4.385, 22.275], [5.711, 8.2, 23.804], [9.211, 5.758, 23.745], [7.415, 9.426, 18.117], [4.801, 4.508, 17.6], [6.793, 8.75, 14.829], [0.344, 9.46, 15.467], [9.307, 8.128, 18.539], [7.444, 0.38, 19.532], [5.64, 3.437, 15.074], [7.464, 3.273, 21.98], [3.96, 5.798, 21.79], [0.464, 5.789, 21.792], [3.957, 9.179, 17.781], [0.462, 3.263, 21.983], [3.96, 7.049, 23.376], [5.708, 0.508, 23.742], [2.209, 9.634, 22.266], [3.462, 7.614, 19.781], [0.46, 8.513, 21.973], [2.213, 5.756, 23.746], [5.712, 4.389, 22.271], [4.1, 9.357, 14.597], [5.499, 2.564, 16.972], [0.509, 9.648, 17.798], [5.71, 9.637, 22.272], [9.214, 4.387, 22.274], [6.776, 5.293, 18.601], [3.067, 6.103, 12.94], [9.23, 9.643, 20.055], [1.854, 2.163, 16.587], [5.657, 4.619, 20.101], [2.208, 2.945, 23.803], [1.365, 1.83, 18.491], [3.961, 3.272, 21.986], [7.446, 3.755, 17.417], [2.468, 4.043, 15.924], [3.842, 5.631, 19.654], [8.323, 6.438, 18.824], [9.209, 0.506, 23.74], [3.961, 8.52, 21.987], [0.46, 0.539, 21.788], [5.603, 6.926, 18.586], [5.098, 7.72, 12.868], [7.459, 5.799, 21.792], [6.253, 1.573, 18.566], [3.042, 7.691, 14.333], [9.211, 2.948, 23.8], [5.709, 5.758, 23.744], [1.8, 8.07, 15.956], [7.461, 1.802, 23.369], [2.106, 8.297, 18.237], [7.46, 8.52, 21.986], [2.209, 0.504, 23.739], [3.959, 1.798, 23.371], [7.741, 9.743, 16.195], [1.364, 0.663, 15.433], [6.713, 1.185, 15.737], [4.887, 8.493, 19.054], [5.555, 9.184, 13.73], [9.266, 0.446, 15.882], [8.387, 2.967, 14.657], [4.16, 6.409, 15.468], [2.754, 6.168, 17.887], [9.62, 8.598, 14.002], [0.154, 4.745, 19.195], [9.196, 8.36, 16.536], [1.951, 9.732, 19.96], [0.294, 3.909, 13.833], [0.003, 3.158, 16.443], [6.788, 5.781, 15.194], [9.019, 1.378, 18.626], [6.79, 2.398, 14.281], [0.501, 7.234, 18.892], [3.48, 5.263, 16.573], [3.754, 1.783, 19.692]]}, "structure_after_r2SCAN": {"cell_angstrom": [10.5, 10.5, 29.0], "elements": "O O O O O O Si O O O O Si O Si O O O O O O Si Si O O O Si O O Si Si O O Si O O O Si Si O O O Si O Si O Si O O O O O Si Si Si O O Si Si O Si O Si O Si O O O Si O O O Si O Hf Hf O O Hf O Hf Hf O O Hf O O Hf O O O O O Hf Hf Hf O O O O O O Hf O Hf O O O Hf O Hf O Hf Hf Hf O O Hf O O O O O O Hf O O O O O O O O Hf O O O Hf Hf O O Hf Hf O O Ge Ge O O O O O Tl O O Tl O Tl O Ge O Ge Tl", "tags": "011100101001001010101011100101000010110010110100011001110010010011011101122211221122222221111111222122221222111221111121211112221121122121222111111111111111111111", "positions_angstrom": [[5.513, 0.102, 5.509], [9.751, 0.627, 9.828], [10.15, 6.5, 12.235], [6.21, 7.066, 10.351], [1.048, 9.253, 6.273], [4.401, 6.578, 8.397], [4.315, 3.494, 9.614], [0.268, 1.223, 5.468], [6.773, 2.298, 12.219], [9.171, 1.807, 7.454], [7.974, 6.078, 5.34], [3.352, 2.238, 11.892], [6.774, 4.021, 6.318], [9.333, 6.546, 8.082], [8.263, 0.306, 11.962], [2.059, 8.61, 8.586], [1.79, 8.951, 13.343], [5.366, 3.629, 8.4], [9.674, 8.836, 11.224], [2.837, 3.448, 8.96], [5.111, 7.67, 9.335], [8.251, 4.642, 6.118], [4.298, 4.77, 10.61], [7.734, 7.347, 12.415], [3.921, 3.436, 12.824], [6.03, 10.327, 8.523], [4.247, 4.987, 6.355], [6.494, 0.391, 9.979], [10.263, 1.562, 8.606], [2.412, 8.552, 10.126], [8.074, 7.434, 7.527], [4.642, 2.486, 6.101], [9.298, 1.867, 5.834], [9.106, 3.44, 5.396], [0.338, 0.464, 12.348], [2.879, 0.58, 6.008], [6.765, 0.784, 11.538], [0.321, 6.335, 10.751], [4.71, 0.629, 7.982], [7.489, 8.835, 5.413], [3.008, 0.913, 12.744], [4.408, 0.924, 6.392], [1.53, 7.373, 10.714], [1.839, 10.308, 12.435], [7.22, 0.104, 7.47], [4.261, 4.925, 12.242], [5.75, 8.758, 8.286], [9.016, 5.047, 7.508], [2.831, 7.26, 6.452], [1.909, 2.661, 11.259], [2.093, 9.925, 10.874], [1.318, 0.357, 6.388], [1.547, 7.996, 7.179], [1.524, 3.522, 9.941], [1.049, 4.933, 10.526], [9.594, 6.506, 9.674], [7.268, 7.373, 6.093], [4.265, 6.544, 6.775], [5.671, 10.452, 12.408], [5.257, 3.793, 6.787], [1.049, 0.831, 7.925], [6.253, 6.922, 11.969], [5.643, 7.14, 6.133], [7.098, 10.354, 5.858], [4.392, 2.17, 10.605], [4.002, 8.355, 10.273], [0.276, 7.023, 7.461], [9.693, -0.036, 11.302], [5.831, 5.434, 12.498], [0.22, 2.975, 9.196], [8.124, 0.929, 5.196], [9.275, 7.87, 12.493], [2.803, 3.922, 19.718], [0.882, 1.215, 22.945], [0.883, 6.47, 22.943], [6.135, 2.368, 23.367], [4.197, 1.399, 16.438], [9.209, 1.979, 16.58], [9.636, 7.62, 23.368], [9.633, 9.055, 21.839], [0.892, -0.013, 19.152], [6.232, 9.083, 19.648], [2.628, 7.618, 23.369], [7.882, 6.471, 22.948], [7.882, -0.034, 21.359], [4.382, -0.034, 21.357], [2.633, 3.804, 21.846], [6.133, 7.619, 23.376], [9.633, 5.177, 23.317], [7.971, 8.985, 17.652], [5.079, 4.063, 17.256], [6.742, 8.575, 14.678], [0.728, 9.212, 15.275], [9.773, 7.71, 18.164], [7.92, -0.124, 19.095], [6.116, 3.307, 14.798], [7.886, 2.692, 21.552], [4.383, 5.217, 21.361], [0.886, 5.208, 21.364], [4.403, 8.669, 17.366], [0.884, 2.683, 21.554], [4.382, 6.468, 22.948], [6.13, -0.072, 23.313], [2.632, 9.053, 21.838], [3.957, 7.086, 19.362], [0.882, 7.932, 21.545], [2.635, 5.175, 23.318], [6.134, 3.808, 21.842], [4.086, 9.284, 14.571], [5.907, 2.201, 16.547], [0.917, 9.261, 17.476], [6.132, 9.056, 21.844], [9.636, 3.806, 21.846], [7.336, 4.885, 18.488], [3.178, 5.993, 12.741], [9.658, 9.175, 19.666], [2.261, 1.843, 16.361], [6.027, 4.032, 19.718], [2.631, 2.365, 23.375], [1.932, 1.395, 18.28], [4.383, 2.691, 21.557], [7.837, 3.476, 17.166], [2.791, 3.67, 15.55], [4.25, 5.078, 19.216], [8.823, 6.082, 18.651], [9.632, -0.075, 23.312], [4.384, 7.939, 21.559], [0.882, -0.041, 21.36], [6.113, 6.413, 18.166], [5.147, 7.859, 12.716], [7.882, 5.218, 21.364], [6.974, 1.069, 17.841], [3.328, 7.491, 14.146], [9.633, 2.367, 23.372], [6.131, 5.177, 23.316], [2.083, 7.709, 15.714], [7.883, 1.222, 22.941], [2.533, 7.85, 17.912], [7.882, 7.94, 21.557], [2.631, -0.077, 23.31], [4.382, 1.218, 22.942], [8.246, 9.233, 15.677], [1.665, 0.424, 15.191], [6.951, 0.863, 15.065], [5.346, 7.963, 18.613], [5.545, 9.338, 13.719], [9.596, 0.152, 15.746], [8.843, 2.716, 14.514], [4.477, 6.101, 15.137], [3.081, 5.719, 17.518], [9.529, 8.683, 13.857], [0.565, 4.365, 18.882], [9.679, 7.858, 16.142], [2.409, 9.228, 19.584], [0.521, 3.964, 13.936], [0.385, 2.808, 16.386], [7.096, 5.609, 15.05], [9.565, 1.018, 18.475], [7.259, 2.271, 13.953], [0.954, 6.806, 18.576], [3.836, 4.871, 16.193], [4.347, 1.187, 19.255]]}, "run_times": ["melt and quench of 2 cells with the learned potential PET-MAD, 64 runs (162 atoms): 2,270 to 5,699 s each on 4 vCPUs (AMD EPYC, Intel Xeon).", "r²SCAN relaxation, 128 runs (162 atoms): 89 to 699 s each on 16 vCPUs (AMD EPYC, Intel Xeon).", "HSE06 single point, 4 runs (162 atoms): 408 to 1,136 s each on 16 vCPUs (AMD EPYC, Intel Xeon)."]}